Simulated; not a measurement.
{"series": "Capture at the (-1/-2) level of Mn on a cation's site, in several hosts", "what_changes": "the host", "about": "These values are gathered from the members' own records, and the series may have further members that aren't given here. A pair of members is compared in the methods that have both. The methods disagree on it if two put it in opposite orders, each by more than any stated margin, and it's otherwise too close to tell if one is within that margin. Signs are counted likewise. A percentage is null where the mean size is within the margin. Agreement between methods doesn't show that they're right.", "quantities": [{"quantity": "the level above the valence band, in eV", "methods_and_checks": ["DFT, in supercells of 120 to 224 sites, with the screened hybrid HSE06, r²SCAN with 1/ε∞ of exact exchange (DD-r²SCAN), the middle-range hybrid HISS and plain r²SCAN. Each has its own band edges and its own curves, along the line between the two charges' minima. A small v is a vacancy. HSE06's levels passed their lab check, missing 55 measured ones, mostly in Si, Ge and GaN, by 0.13 eV on average (10% of the gap), while HISS's and r²SCAN's failed it. HSE06's differences within a host missed by 0.14 eV, nearly their own mean size, its only three in oxides were about 0.4 eV too shallow, and no gate oxide or silicon nitride was checked."], "members": [{"member": "Mn_Ti in tetragonal SrTiO₃", "note": "Its own record has further notes. It's outside the gap in r²SCAN.", "HSE06": 2.72, "DD-r²SCAN": 2.91, "HISS": 3.03, "r²SCAN": 2.37}, {"member": "Mn_Ti in rutile TiO₂", "note": "Its own record has further notes.", "HSE06": 2.38, "DD-r²SCAN": 2.43, "HISS": 2.75, "r²SCAN": 1.91}, {"member": "Mn_Ti in anatase TiO₂", "note": "Its own record has further notes. It's outside the gap in r²SCAN.", "HSE06": 3.12, "DD-r²SCAN": 3.26, "HISS": 3.55, "r²SCAN": 2.64}, {"member": "Mn_Zr in monoclinic ZrO₂", "note": "Its own record has further notes.", "HSE06": 2.76, "DD-r²SCAN": 3.03, "HISS": 3.1, "r²SCAN": 2.39}, {"member": "Mn_Hf in Hf₀.₅Zr₀.₅O₂ in hafnia's polar orthorhombic form, with Hf and Zr in alternate (001) planes", "HSE06": 2.71, "DD-r²SCAN": 2.98, "HISS": 3.07, "r²SCAN": 2.35}, {"member": "Mn_Hf in monoclinic HfO₂", "note": "Its own record has further notes.", "HSE06": 2.86, "DD-r²SCAN": 3.15, "HISS": 3.21, "r²SCAN": 2.44}, {"member": "Mn_Si in β-Si₃N₄", "HSE06": 2.88, "DD-r²SCAN": 3.23, "HISS": 3.12, "r²SCAN": 2.6}, {"member": "Mn_Si in orthorhombic Si₂N₂O", "HSE06": 3.79, "DD-r²SCAN": 4.37, "HISS": 4.11, "r²SCAN": 3.45}, {"member": "Mn_Hf in hafnon, HfSiO₄", "HSE06": 2.95, "DD-r²SCAN": 3.41, "HISS": 3.32, "r²SCAN": 2.54}], "agreement": {"margin": 0.03, "all methods": {"on_each_member's_sign": {"agree": 9, "disagree": 0}, "on_each_pair's_order": {"agree": 28, "disagree": 3, "too_close_to_tell": 5}}, "DD-r²SCAN against HSE06": {"on_each_member's_sign": {"agree": 9, "disagree": 0}, "on_each_pair's_order": {"agree": 32, "too_close_to_tell": 3}, "mean_difference": 0.289, "mean_absolute_difference_as_percent_of_the_mean_size": 9.9, "mean_absolute_difference_in_changes_between_members_as_percent_of_their_mean_size": 45.9}, "HISS against HSE06": {"on_each_member's_sign": {"agree": 9, "disagree": 0}, "on_each_pair's_order": {"agree": 32, "disagree": 0, "too_close_to_tell": 4}, "mean_difference": 0.343, "mean_absolute_difference_as_percent_of_the_mean_size": 11.8, "mean_absolute_difference_in_changes_between_members_as_percent_of_their_mean_size": 14.2}, "r²SCAN against HSE06": {"on_each_member's_sign": {"agree": 9, "disagree": 0}, "on_each_pair's_order": {"agree": 32, "too_close_to_tell": 3}, "mean_difference": -0.387, "mean_absolute_difference_as_percent_of_the_mean_size": 13.3, "mean_absolute_difference_in_changes_between_members_as_percent_of_their_mean_size": 18.5}}}, {"quantity": "the mean of the two charges' relaxation energies, in eV", "methods_and_checks": ["DFT, in supercells of 120 to 224 sites, with the screened hybrid HSE06, r²SCAN with 1/ε∞ of exact exchange (DD-r²SCAN), the middle-range hybrid HISS and plain r²SCAN. Each has its own band edges and its own curves, along the line between the two charges' minima. A small v is a vacancy. These missed their lab check: 20 in HSE06, mostly in GaN, were too large by 0.17 eV on average (53% of their mean), as an offset and not a factor, though changes within a host were good to 28%."], "members": [{"member": "Mn_Ti in tetragonal SrTiO₃", "note": "Its own record has further notes. HSE06's, DD-r²SCAN's and r²SCAN's rest on an extended curve.", "HSE06": 1.34, "DD-r²SCAN": 1.31, "HISS": 1.49, "r²SCAN": 1.03}, {"member": "Mn_Ti in rutile TiO₂", "note": "Its own record has further notes. DD-r²SCAN's and r²SCAN's rest on an extended curve.", "HSE06": 1.26, "DD-r²SCAN": 1.19, "HISS": 1.48, "r²SCAN": 0.89}, {"member": "Mn_Ti in anatase TiO₂", "note": "Its own record has further notes. HSE06's, DD-r²SCAN's and r²SCAN's rest on an extended curve.", "HSE06": 1.27, "DD-r²SCAN": 1.35, "HISS": 1.46, "r²SCAN": 0.86}, {"member": "Mn_Zr in monoclinic ZrO₂", "note": "Its own record has further notes.", "HSE06": 1.53, "DD-r²SCAN": 1.54, "HISS": 1.69, "r²SCAN": 1.29}, {"member": "Mn_Hf in Hf₀.₅Zr₀.₅O₂ in hafnia's polar orthorhombic form, with Hf and Zr in alternate (001) planes", "HSE06": 1.46, "DD-r²SCAN": 1.49, "HISS": 1.63, "r²SCAN": 1.26}, {"member": "Mn_Hf in monoclinic HfO₂", "note": "Its own record has further notes.", "HSE06": 1.5, "DD-r²SCAN": 1.54, "HISS": 1.65}, {"member": "Mn_Si in β-Si₃N₄", "DD-r²SCAN": 0.85, "HISS": 0.9, "r²SCAN": 0.74}, {"member": "Mn_Si in orthorhombic Si₂N₂O", "DD-r²SCAN": 1.12, "HISS": 1.14}, {"member": "Mn_Hf in hafnon, HfSiO₄", "HSE06": 1.31, "DD-r²SCAN": 1.4, "r²SCAN": 1.16}]}, {"quantity": "the classical barrier to capturing an electron, in eV, where the level is in the gap and the curves give one under 2.5", "methods_and_checks": ["DFT, in supercells of 120 to 224 sites, with the screened hybrid HSE06, r²SCAN with 1/ε∞ of exact exchange (DD-r²SCAN), the middle-range hybrid HISS and plain r²SCAN. Each has its own band edges and its own curves, along the line between the two charges' minima. A small v is a vacancy. These missed their lab check: half of 16 in HSE06 were 0.12 to 2.3 eV where the measured activation energy is under 0.09, so a high one doesn't show that the real capture is slow."], "members": [{"member": "Mn_Ti in tetragonal SrTiO₃", "note": "Its own record has further notes. DD-r²SCAN's rests on an extended curve."}, {"member": "Mn_Ti in rutile TiO₂", "note": "Its own record has further notes. HSE06's, DD-r²SCAN's and r²SCAN's rest on an extended curve.", "HSE06": 0.01, "DD-r²SCAN": 0.0, "HISS": 0.0, "r²SCAN": 0.09}, {"member": "Mn_Ti in anatase TiO₂", "note": "Its own record has further notes. DD-r²SCAN's rests on an extended curve.", "DD-r²SCAN": 0.07, "HISS": 0.07}, {"member": "Mn_Zr in monoclinic ZrO₂", "note": "Its own record has further notes. DD-r²SCAN's and r²SCAN's rest on an extended curve."}, {"member": "Mn_Hf in Hf₀.₅Zr₀.₅O₂ in hafnia's polar orthorhombic form, with Hf and Zr in alternate (001) planes", "note": "HSE06's and r²SCAN's rest on an extended curve."}, {"member": "Mn_Hf in monoclinic HfO₂", "note": "Its own record has further notes. r²SCAN's rests on an extended curve."}, {"member": "Mn_Si in β-Si₃N₄"}, {"member": "Mn_Si in orthorhombic Si₂N₂O"}, {"member": "Mn_Hf in hafnon, HfSiO₄", "note": "r²SCAN's rests on an extended curve."}]}, {"quantity": "the classical barrier to capturing a hole, in eV, where the level is in the gap and the curves give one under 2.5", "methods_and_checks": ["DFT, in supercells of 120 to 224 sites, with the screened hybrid HSE06, r²SCAN with 1/ε∞ of exact exchange (DD-r²SCAN), the middle-range hybrid HISS and plain r²SCAN. Each has its own band edges and its own curves, along the line between the two charges' minima. A small v is a vacancy. These missed their lab check: half of 16 in HSE06 were 0.12 to 2.3 eV where the measured activation energy is under 0.09, so a high one doesn't show that the real capture is slow."], "members": [{"member": "Mn_Ti in tetragonal SrTiO₃", "note": "Its own record has further notes. HSE06's, DD-r²SCAN's and HISS's rest on an extended curve."}, {"member": "Mn_Ti in rutile TiO₂", "note": "Its own record has further notes. HSE06's, DD-r²SCAN's, HISS's and r²SCAN's rest on an extended curve."}, {"member": "Mn_Ti in anatase TiO₂", "note": "Its own record has further notes. HSE06's and DD-r²SCAN's rest on an extended curve."}, {"member": "Mn_Zr in monoclinic ZrO₂", "note": "Its own record has further notes. HSE06's is not found, as the level stops moving."}, {"member": "Mn_Hf in Hf₀.₅Zr₀.₅O₂ in hafnia's polar orthorhombic form, with Hf and Zr in alternate (001) planes", "note": "HSE06's, DD-r²SCAN's, HISS's and r²SCAN's rest on an extended curve."}, {"member": "Mn_Hf in monoclinic HfO₂", "note": "Its own record has further notes. HSE06's is not found, as the level stops moving. r²SCAN's rests on an extended curve."}, {"member": "Mn_Si in β-Si₃N₄", "note": "HSE06's, DD-r²SCAN's, HISS's and r²SCAN's rest on an extended curve."}, {"member": "Mn_Si in orthorhombic Si₂N₂O", "note": "HSE06's, DD-r²SCAN's, HISS's and r²SCAN's rest on an extended curve."}, {"member": "Mn_Hf in hafnon, HfSiO₄", "note": "DD-r²SCAN's rests on an extended curve."}]}]}